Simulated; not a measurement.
{"material": "amorphous Al₅₉Si₂₂La₁₉ oxide", "nominal_atomic_percent": {"Al": 22.61, "La": 7.28, "O": 61.69, "Si": 8.43}, "how_its_cells_were_made": "The learned potential PET-MAD-S 1.6 cooled 6 melts of about 100 atoms (starting temperature 3600 to 4200 K) at 80 to 92 K/ps, with its pressure corrected to DFT's, to 45% of their starting temperature, and then to 300 K in a few ps. VASP, in r²SCAN+rVV10 without spin, then relaxed each glass's atoms and volume at 0 K. Springs kept the hot anions from pairing. So fast a quench leaves more disorder than a real glass has, and the composition may really crystallise or unmix.", "cell": "Number 6 of 6. One cell's values scatter about the glass's.", "atoms_in_the_cell": {"Al": 23, "La": 7, "O": 63, "Si": 9}, "structure": {"method": "A learned potential's quench, last relaxed in r²SCAN+rVV10 by our DFT code.", "cubic_cell_side_angstrom": 11.069, "positions_angstrom": {"Al": [[1.94, 1.66, 3.43], [1.53, 6.26, 5.89], [3.38, 4.85, 1.85], [3.33, 0.22, 5.75], [9.76, 2.07, 1.37], [2.96, 10.92, 8.84], [5.89, 9.71, 5.98], [5.62, 5.52, 8.66], [10.87, 2.38, 6.98], [5.62, 3.23, 3.3], [1.45, 0.78, 0.55], [2.65, 3.21, 5.87], [6.01, 0.8, 7.62], [0.95, 8.35, 7.3], [8.26, 9.36, 8.06], [8.67, 1.08, 9.92], [0.94, 8.77, 1.29], [7.67, 8.15, 3.83], [10.11, 4.06, 9.16], [4.33, 1.71, 1.72], [8.91, 7.66, 1.12], [3.94, 8.1, 7.93], [9.99, 9.23, 5.31]], "La": [[7.6, 11.02, 2.54], [4.56, 6.39, 5.08], [2.82, 3.24, 9.3], [9.29, 5.62, 6.01], [6.9, 3.78, 10.87], [0.83, 5.78, 0.26], [4.38, 8.13, 0.04]], "O": [[8.98, 2.83, 9.82], [1.13, 8.9, 3.01], [4.05, 3.04, 7.0], [6.59, 6.78, 3.61], [5.5, 3.75, 4.92], [8.27, 7.85, 10.57], [2.98, 4.75, 0.18], [9.72, 5.77, 9.63], [0.58, 9.53, 8.53], [7.25, 5.63, 9.32], [0.68, 0.56, 3.75], [9.37, 1.57, 3.03], [8.67, 0.89, 0.59], [6.69, 9.47, 4.46], [8.67, 4.62, 4.05], [1.44, 2.9, 7.05], [4.68, 0.62, 8.89], [3.03, 1.73, 4.85], [10.64, 7.7, 1.02], [3.07, 9.96, 4.64], [10.68, 1.09, 8.22], [2.78, 4.99, 5.73], [5.06, 1.91, 0.13], [4.73, 6.96, 8.98], [4.03, 3.31, 2.45], [6.56, 2.37, 7.06], [6.89, 10.23, 7.43], [0.69, 4.09, 9.69], [10.67, 4.76, 2.34], [8.76, 3.53, 1.42], [1.31, 3.25, 3.87], [4.48, 5.98, 2.67], [1.92, 5.43, 2.57], [9.44, 10.52, 4.31], [9.12, 10.49, 9.24], [6.93, 1.04, 9.5], [5.12, 4.08, 9.45], [0.35, 2.06, 0.95], [3.57, 9.31, 9.14], [2.4, 7.39, 4.74], [8.99, 7.85, 4.94], [9.64, 9.83, 6.98], [9.93, 3.82, 7.43], [2.24, 7.75, 0.58], [0.32, 5.48, 4.78], [5.54, 10.4, 0.19], [0.69, 9.13, 5.61], [2.73, 1.07, 1.91], [8.13, 8.76, 2.25], [5.82, 5.08, 6.95], [5.0, 8.31, 6.51], [8.45, 6.08, 1.78], [5.78, 1.54, 2.77], [10.17, 1.7, 5.57], [2.36, 0.97, 10.09], [5.06, 0.18, 6.16], [6.45, 4.39, 2.26], [6.03, 6.55, 0.75], [8.36, 7.62, 8.03], [0.11, 6.86, 6.87], [2.47, 0.03, 7.22], [2.46, 7.45, 7.3], [0.8, 10.29, 0.55]], "Si": [[1.87, 8.9, 4.4], [0.79, 4.71, 3.45], [5.54, 0.62, 10.31], [5.54, 3.49, 6.54], [10.48, 10.59, 8.24], [9.01, 4.74, 2.5], [8.43, 6.74, 9.43], [6.09, 6.0, 2.24], [10.26, 0.88, 4.21]]}}, "density": {"method": "The volume that VASP's r²SCAN+rVV10 gave after the learned potential's quench.", "known_error": "It was 4% from the measured density (root mean square) in 45 oxide glasses and dense films.", "g_per_cm3": 3.49}, "thermal_conductivity": {"method": "Calculated by the harmonic theory of Allen and Feldman, in r²SCAN+rVV10 without spin, by our plane-wave PAW DFT code. That relaxed the cell's atoms again at its volume, to 0.003 eV/Å, and found its force constants by perturbation theory, at 500 eV and Γ. They were interpolated to 4×4×4 wavevectors, with the long-ranged forces of the Born charges. A mode's diffusivity sums its couplings to the others by the heat flux, and we gave that sum's delta function a Gaussian's standard deviation of 1.3 meV, which is four spacings of the lower half of the modes. The modes have Bose–Einstein statistics, and the structure is frozen at every temperature. Anharmonicity, the long free paths of sound waves, any electrons' heat and a film's interfaces are left out.", "known_error": "It usually reads low, and it failed its check on films. For about 55 bulk oxide glasses at room temperature, it gave a median 0.8 of the measured value, and 0.65 to 1.1 for eight in ten. About a quarter of those were measured as diffusivities, which we multiplied by our own heat capacities. For 19 oxide and nitride films the median was 0.8 too, but that range was 0.5 to 1.6, and it predicted the changes between one laboratory's films no better than assuming none. In–Zn and In–Ga–Zn oxides read 0.45 to 0.75, and no oxide of Hf or Zr could be checked. Other temperatures are nearly unchecked, and the cold values can be much lower still, as Si₃N₄'s was at 100 K.", "at_300_k_w_per_m_k": 0.896, "along_x_y_and_z_at_300_k_w_per_m_k": [0.854, 0.927, 0.907], "by_temperature_w_per_m_k": {"100 K": 0.419, "150 K": 0.601, "200 K": 0.732, "250 K": 0.826, "300 K": 0.896, "400 K": 0.986, "500 K": 1.04, "600 K": 1.07}}, "dielectric_response": {"method": "Perturbation theory in r²SCAN+rVV10 by our DFT code, on a shifted 2×2×2 mesh, with the ions' part from the harmonic modes at Γ. One soft mode can dominate that part in a cell.", "known_error": "These weren't themselves checked against measurements. In 356 oxide cells both constants were a median 2% above those of a method in VASP, whose static constant erred by about 25% against measured oxides. That one was 1.6 to 1.8 times too high for five of nine films with much La or Zr, and only 0.4 to 0.6 of the four highest measured constants, those of Nb₂O₅, SrTa₂O₆, LaLuO₃ and a bismuth borate.", "electronic_dielectric_constant": 2.82, "static_dielectric_constant": 10.3, "mean_born_charges_e": {"Al": 2.68, "La": 3.89, "O": -1.86, "Si": 3.13}}, "run_times": ["r²SCAN+rVV10 relaxation, perturbation theory with a field and Allen–Feldman sums in our DFT code (102 atoms): 498 s on 16 vCPUs (AMD EPYC)."]}